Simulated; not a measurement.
{"formula": "Ba2Si", "space_group": "Fm-3m", "property": "lattice thermal conductivity", "of": {"temperature_K": 600}, "method": {"name": "the phonons' Boltzmann equation with three-phonon, four-phonon and isotope scattering, and wave-like tunnelling between branches, on forces from r²SCAN", "program": "The DFT code, phono3py 4.13 and FourPhonon 1.3, with our own scripts for the force constants", "known_error": "In our tests near 300 K, some in PBEsol, crystals that were too anharmonic for this method or had imaginary modes came out at 0.3 to 4 times the measured value."}, "notes": ["Wavevectors q are in the reciprocal axes of the conventional cell."], "caution": "Some of these results are doubtful; see the notes after them.", "values": {"conductivity_W_per_m_K": null}, "structure": {"cell": {"a": 7.991}, "sites": [["Ba", "8c", 0.25, 0.25, 0.25], ["Si", "4a", 0, 0, 0]], "relaxed_in": "r²SCAN", "starting_structure": "a calculated one from the Open Quantum Materials Database"}, "ground_state": {"method": "r²SCAN", "program": "dft", "energy_above_hull_meV_per_atom": 32, "magnetic_order": "none"}, "notes_on_the_results": {"notes": ["The conductivity isn't settled, since in displacements as large as thermal motion's at 600 K the cubic forces are 35.0% of the harmonic ones, and we trust force constants of the lattice at rest only up to 30%. The fitted force constants give no imaginary phonon.", "Its phonons' widths are on average 8.2% of their frequencies, where we trust this perturbation theory only up to 8%. The solution itself came to 1.78 W/(m K), as a mean over directions. That and the figures below may be far off, and count as no values. In our tests, crystals that were too anharmonic mostly came out at 0.4 to 0.9 times their measured conductivities, but CuI at 4 times. The force constants were fitted to the forces in 70 randomly displaced supercells, without the long-range forces of Born charges, for which the crystal's gap in r²SCAN is too narrow.", "The heat capacity is 0.97 MJ/(m³ K). In displacements as large as classical thermal motion's, the cubic forces are 35% of the harmonic ones. The strongest bonds set that figure, which says little of a loosely held atom. Over all the modes, most of which carry little heat, the phonons' widths are on average 8.2% of their frequencies. Four-phonon collisions make 22% of the scattering of those that carry the heat.", "Half of the heat is carried by phonons below 39 cm⁻¹, and nine tenths below 68, in a spectrum that reaches 209 and whose widest gap runs from 100 to 142. Half is carried by free paths of over 18 nm, in modes that hold 2.2% of the heat capacity. Half is carried by phonons that are faster than 2.0 km/s, and half by those that live longer than 8.6 ps. These medians follow whichever modes still carry the heat, so more scattering can raise them.", "By frequency, in steps of 10 cm⁻¹ from zero, the shares of the heat are 7, 17, 15, 13, 14, 18, 8 and 5%, with 5% above 80. By branch, counted from the lowest at each wavevector, the first 6 carry 17, 35, 34, 7, 2 and 2%, and the other 3 together 3%.", "These are the 8 modes with the largest shares of the heat on this mesh of 4,913 wavevectors, each with its number of equivalent wavevectors, its frequency, speed and lifetime, and their joint share: branch 2 at q = (2/17, 2/17, 0), ×12, 16 cm⁻¹, 2.2 km/s, 120 ps, 3.8%; branch 3 at q = (2/17, 0, 0), ×6, 17 cm⁻¹, 3.5 km/s, 75 ps, 3.7%; branch 1 at q = (1/17, 1/17, 1/17), ×8, 9 cm⁻¹, 2.0 km/s, 110 ps, 2.7%; branch 2 at q = (1/17, 1/17, 1/17), ×8, 9 cm⁻¹, 2.0 km/s, 110 ps, 2.7%; branch 2 at q = (3/17, 3/17, 1/17), ×24, 24 cm⁻¹, 2.1 km/s, 54 ps, 2.6%; branch 3 at q = (1/17, 1/17, 1/17), ×8, 12 cm⁻¹, 2.9 km/s, 54 ps, 2.5%; branch 3 at q = (3/17, 1/17, 1/17), ×24, 27 cm⁻¹, 3.3 km/s, 16 ps, 2.2%; branch 2 at q = (3/17, 1/17, 1/17), ×24, 14 cm⁻¹, 2.1 km/s, 28 ps, 1.6%. The modes nearest Γ also stand for the longer waves that the mesh misses, so their shares, and those of the lowest frequencies, depend on the mesh. The four-phonon rates are sampled at random, so the lifetime and share of a mode that is scattered mostly that way can be far off.", "It would be 33% higher without four-phonon scattering, the same with one isotope of each element, and 3% lower by relaxation times, which treat every collision as resisting the flow. Tunnelling between modes gives 6% of it, or 0.10 W/(m K), which is left out of the shares of the heat above. Our own correction for the longest sound waves, which phono3py's mesh samples poorly, gives 7% of the conductivity. In grains of 100 nm, whose walls scatter every phonon, it is 1.32 W/(m K), or 74% as much. That includes 0.09 W/(m K) of tunnelling, which was calculated again with the walls' scattering added to the modes' widths. Of the heat in those grains, tunnelling aside, half is carried below 46 cm⁻¹ and nine tenths below 72, and the lowest three branches carry 82%. Tunnelling isn't calculated again for the mean values without four-phonon scattering and with one isotope of each element, but is held at 0.10 W/(m K).", "By the fitted force constants, the lowest optical mode at Γ is 76 cm⁻¹, with 100% of its kinetic energy on Ba; and the lowest mode of the waves that double the cell, at X, is 31 cm⁻¹, moving the atoms mostly along the wavevector, with 100% of its kinetic energy on Ba. Under 40 cm⁻¹ the fit can be off by tens of cm⁻¹, and can hide a weak instability. A mode can be low because its atoms are heavy, so these shares needn't show which atom is held most loosely.", "At 600 K its phonons are strongly damped. Heat then also shifts their frequencies, which is left out, and can change the value by a third or more.", "A separate calculation of its harmonic spectrum, by frozen waves, found no imaginary mode at its own wavevectors.", "The remaining notes are on the crystal's structure and ground state.", "The crystal lies 32 meV per atom above another structure of this formula, one from the Materials Project in space group Pnma.", "In r²SCAN, a gap as narrow as this crystal's is often half the real one, or less."]}, "run_times": {"this_property": ["Drawing of randomly displaced supercells: 1 s on 4 vCPUs (AMD EPYC).", "r²SCAN single point, 74 runs: from 5 s (18 atoms, 3×3×3 k-mesh) to 98 s (30 atoms, 40 k-points) on 16 vCPUs, summing to 29 min.", "phono3py and FourPhonon, phonon Boltzmann transport with three-phonon scattering and randomly sampled four-phonon processes, after a fit of force constants to given forces (3 atoms, 4,913 three-phonon q-points): 89 s on 16 vCPUs (AMD EPYC).", "Together these used 8.1 vCPU-hours."]}}